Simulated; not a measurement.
{"formula": "K2HoYSe4", "space_group": "P2/m", "property": "band gap", "method": {"name": "HSE06, without phonons or spin–orbit coupling", "program": "our DFT code", "known_error": "In our tests on six semiconductors with 4f electrons in the core, HSE06's gap was narrower than the measured one, mostly an edge of absorption, by 0.35 eV on average and by up to 0.6."}, "notes": ["Real 4f levels can lie within the gap, and absorb light below it.", "Coordinates of k are in the reciprocal axes of the conventional cell.", "The remaining notes are on the crystal's structure and ground state.", "Ho is calculated as trivalent, with its 4f electrons held in the core, so their moment and levels are left out. Its PAW file is pslibrary's, regenerated with an added f projector that was set by agreement with VASP."], "structure": {"cell": {"a": 7.21, "b": 4.161, "c": 7.926, "beta": 107.66}, "sites": [["K", "1a", 0, 0, 0], ["K", "1e", 0.5, 0.5, 0], ["Ho", "1f", 0, 0.5, 0.5], ["Y", "1g", 0.5, 0, 0.5], ["Se", "2m", 0.2342, 0, 0.707], ["Se", "2n", 0.2624, 0.5, 0.2923]], "relaxed_in": "r²SCAN+rVV10", "starting_structure": "a calculated one from the Alexandria database"}, "values": {"band_gap_eV": 2.74, "gap_type": "direct", "valence_top_at": "Γ", "conduction_bottom_at": "Γ", "least_direct_gap_eV": 2.74}, "ground_state": {"method": "r²SCAN+rVV10", "program": "our DFT code", "energy_above_hull_meV_per_atom": 0, "band_gap_eV": 2.26, "magnetic_order_without_4f_moments": "none"}, "notes_on_the_results": {"notes": ["The conduction bands are as low at the zone-boundary point k = (0.5, 0.5, −0.5), to within 0.01 eV."]}, "run_times": {"this_property": ["Our DFT code, HSE06 single point with band energies (8 atoms, 48 k-points, bands at 3 k-points): 1.8 min on 16 vCPUs (Intel Xeon)."]}}